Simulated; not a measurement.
{"formula": "Hf4SnC2S", "space_group": "P-6m2", "property": "optical response and colour of a metal", "method": {"name": "r²SCAN", "program": "dft", "known_error": "In our tests on 21 metals, its reflectance near 633 nm missed the measured one by 4 percentage points in the median, but by 19 to 28 in copper, TiN and AuAl₂, and in an earlier test by 38 in VN."}, "notes": ["The spectrum is that of independent particles, without local fields or spin–orbit coupling. The free electrons' damping isn't calculated, but taken as 0.1 eV. The transitions between bands are smeared by 0.1 eV, and their lifetimes, which would smooth peaks and dips, are left out.", "A reflectance is a flat surface's at normal incidence, and the colour is that of its mirror reflection in daylight. They and ε are means over polarisations. The film is free-standing and has that mean ε, and the sunlight is AM1.5G. The sphere is far smaller than the wavelength, and a value for a range is a mean over photon energy.", "The lowest plasmon is taken as the first energy at which ε₁ rises through zero with an ε₂ under 2, or under 5 if that zero is sharp. The strongest peak of energy loss can lie far higher. Over 8 eV ε₁ often grazes zero, so the plasmon can be many eV wide, and another zero could have counted. Its energy hasn't been tested against measurement."], "structure": {"cell": {"a": 3.349, "c": 13.253}, "sites": [["Hf", "2g", 0, 0, 0.3639], ["Hf", "2h", "1/3", "2/3", 0.1801], ["Sn", "1a", 0, 0, 0], ["C", "2i", "2/3", "1/3", 0.2719], ["S", "1d", "1/3", "2/3", 0.5]], "relaxed_in": "r²SCAN", "starting_structure": "a calculated one from the Open Quantum Materials Database"}, "values": {"unscreened_plasma_energy_of_free_electrons_eV": 4.0, "least_unscreened_plasma_energy_over_polarisations_eV": 2.38, "polarisation_of_plasmon_and_onset": "across c", "lowest_plasmon_eV": 19.89, "interband_onset_eV": null, "reflectance_percent": {"450 nm": 44, "550 nm": 47, "633 nm": 54, "650 nm": 54}, "permittivity_at_633_nm": {"ε1": -2.3, "ε2": 16}, "interband_ε2": {"0.5 eV": 37, "0.75 eV": 28, "1 eV": 30, "1.25 eV": 28, "1.5 eV": 24, "2 eV": 15, "3 eV": 12, "5 eV": 9.2}, "plasmonic_quality_−ε1/ε2_at_633_nm": 0.14, "colour_CIELAB": {"L*": 75, "a*": 4, "b*": 4, "C*": 6}, "sunlight_absorbed_by_an_opaque_piece_percent": 46, "daylight_through_a_10_nm_film_percent": 32, "width_of_hyperbolic_range_eV": 0.0, "absorption_of_a_small_sphere_in_water_um2_per_um3": {"400 to 700 nm": 16, "700 to 1350 nm": 5.6}, "mean_interband_ε2_from_800_to_2500_nm": 28}, "ground_state": {"method": "r²SCAN", "program": "dft", "energy_above_hull_meV_per_atom": 0, "magnetic_order": "none"}, "notes_on_the_results": {"notes": ["The free electrons' plasma energy is 4.00 eV (4.6 across c and 2.4 along c). The plasmon is given for light polarised across c, where the crystal conducts best. That polarisation's ε₁ first rises through zero at 1.32 eV, but with an ε₂ of 29 that is too damped to count as a plasmon. The lowest zero that is sharp, or has little loss, is the plasmon at 19.89 eV.", "For light polarised across c, the ε₂ of the transitions between bands is already over 1 at 0.3 eV, the lowest energy that is looked at, so no onset is given. A clear window, in which it stays under 1 just above the plasmon, is looked for only where the plasmon lies under 5 eV.", "At 633 nm, by axis, ε is −6.4 + 18i across c and 5.8 + 13i along c. Depending on the polarisation, it reflects 60% across c and 42% along c, a contrast of 18 points.", "The absorption of a small sphere of it in water has no strong, clear peak between 0.5 and 5 eV, but rises to 44 μm² per μm³ by 5 eV. The sphere's plasmon needs ε₁ near −3.5 and a small ε₂.", "From 6.01 eV to 7.00 eV, ε₁ is negative for one polarisation and positive for another, and that is the widest of several such stretches. But to count as hyperbolic it has to be larger in size than ε₂ in both, and no such range is 0.05 eV wide. Within that stretch it comes nearest at 6.74 eV, where ε is 0.63 + 7.0i across c and −0.72 + 7.7i along c."]}, "run_times": {"this_property": ["r²SCAN single point with independent-particle optics (8 atoms, 676 k-points, 128 bands, k·p interpolation between the k-points): 91 s on 4 vCPUs (AMD EPYC)."]}}